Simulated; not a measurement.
{"formula": "Sb2Te3", "space_group": "R-3m", "property": "surface energy and band edges", "of": {"face": "(0 1 -1 8)", "termination": "Te, with Sb at 0.28 Å beneath it as cut"}, "method": {"name": "r²SCAN+rVV10 on a slab, with HSE06 for the band edges that are marked so", "program": "dft", "known_error": "In our tests on ten faces, ionisation energies were on average 0.4 eV off in HSE06 and 0.8 in r²SCAN, and up to 1.1 and 1.7 too low (MgO), and seven faces' affinities 0.3 and 0.4 eV off on average, and up to 0.9 and 1.2; the surface energy is untested."}, "notes": ["Layers, chains or molecules can stay where the learned potential left them, with forces under the limit, so the outer atoms' moves are unsure.", "The cut breaks 6.5 Sb–Te (3.00 to 3.17 Å) bonds per nm², for the two new faces together.", "The slab is bare and stoichiometric. A learned potential (PET-OMat) chose its cut and starting positions, from which r²SCAN+rVV10 relaxed it, with its middle held. A reconstruction may have been missed.", "The remaining notes are on the crystal's structure and ground state.", "The ground state's two gaps alone don't show whether spin–orbit coupling has inverted the bands.", "Without spin–orbit coupling, a narrow gap in r²SCAN+rVV10 of a compound of Sb, Te, Hg or Tl can be too wide as well as too narrow.", "With spin–orbit coupling a gap in r²SCAN+rVV10 is usually too narrow, unless the bands are inverted, so it needn't be nearer the real one than the gap without."], "caution": "Some of these results are doubtful; see the notes after them.", "structure": {"cell": {"a": 4.284, "c": 31}, "sites": [["Sb", "6c", 0, 0, 0.3971], ["Te", "3a", 0, 0, 0], ["Te", "6c", 0, 0, 0.2148]], "relaxed_in": "r²SCAN+rVV10", "starting_structure": "a measured one from the Crystallography Open Database", "slab": {"atoms": 40, "thickness_A": 21.4, "surface_cell": {"a": 4.28, "b": 14.31, "gamma": 90.0}}}, "values": {"surface_energy_J_per_m2": 0.33, "ionisation_energy_eV": 4.58, "electron_affinity_eV": 4.29, "ionisation_energy_hse06_eV": 4.64, "electron_affinity_hse06_eV": 4.2, "gap_at_face_eV": 0.29, "tensile_surface_stress_averaged_over_directions_N_per_m": 0.1, "outer_atoms_move_out_from_slab_middle_A": {"Te": -0.09}}, "ground_state": {"method": "r²SCAN+rVV10", "program": "dft", "energy_above_hull_meV_per_atom": 0, "magnetic_order": "none"}, "notes_on_the_results": {"notes": ["The values leave out spin–orbit coupling, which takes the crystal's gap from 0.29 to 0.09 eV, and can move both band edges. If it inverts the bands, the real face may have states that cross the gap.", "The remaining notes are on the crystal's structure and ground state.", "Learned potentials relaxed some other structures of this formula and put them higher, and DFT didn't calculate them, so one may still be lower."]}, "run_times": {"this_property": ["The learned potential PET-OMat, first guess at the structure, which DFT may not use (5 atoms): 10 s on 4 vCPUs (AMD EPYC).", "The learned potential PET-OMat, screening and relaxations of candidate slabs, 3 runs (at most 128 atoms): from 32 s (1 face) to 2.6 min (14 faces) on 16 vCPUs, summing to 3.9 min.", "r²SCAN+rVV10 relaxation in a fixed cell, 6 runs (cell with vacuum): from 29 s (15 atoms, 36 k-points, 2 steps) to 21 min (45 atoms, 12 k-points, 5 steps) on 16 vCPUs (AMD EPYC), summing to 48 min.", "r²SCAN+rVV10 single point, 6 runs: from 8 s (5 atoms, 196 k-points) to 29 s (15 atoms, 49 k-points, cell with vacuum) on 4 vCPUs (AMD EPYC), summing to 1.7 min.", "r²SCAN+rVV10 single point, 6 runs (cell with vacuum): from 40 s (30 atoms, 4 k-points) to 4.6 min (45 atoms, 14 k-points) on 16 vCPUs, summing to 14 min.", "r²SCAN+rVV10 single point with band energies, 3 runs (cell with vacuum): from 26 s (15 atoms, 49 k-points, bands at 16 k-points) to 11 min (45 atoms, 14 k-points, bands at 26 k-points) on 16 vCPUs (AMD EPYC), summing to 17 min.", "r²SCAN+rVV10 single point with band energies, 2 runs (5 atoms, bands at 1 k-point): 6 s (100 k-points) and 6 s (121 k-points) on 4 vCPUs (AMD EPYC).", "HSE06 single point with band energies, 2 runs (5 atoms, 100 k-points): 2.2 min (bands at 3 k-points) and 2.8 min (bands at 7 k-points) on 16 vCPUs (Intel Xeon).", "HSE06 single point, 3 runs (cell with vacuum): from 22 s (10 atoms, 16 k-points) to 3.0 h (30 atoms, 8 k-points) on 16 vCPUs (AMD EPYC), summing to 3.4 h.", "Together these used 78 vCPU-hours.", "These runs were for 3 cuts of its faces together."]}}